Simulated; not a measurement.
{"formula": "La3Ir2Ga2", "space_group": "Pbcm", "property": "orbital make-up of the electronic states", "method": {"name": "r²SCAN, with Löwdin's projections of the states", "program": "our DFT code", "known_error": "In our tests on 61 crystals, our DFT code and VASP agreed within 0.05 eV on a centre and 1 point on a share nine times in ten, but another choice of orbitals often changes a share by 10 to 60% of itself, and typically moves a centre by 0.1 eV, or by 0.3 for an early metal's d and 0.7 for a metal's p."}, "notes": ["Our DFT code projects the states on free atoms' orbitals, made orthogonal by Löwdin's method, and our own script averages over energy, so counts and shares are approximate.", "A shell's centre is the mean energy of the middle 80% of its filled states, over all its element's atoms, and its marks are the means around their 10% and 90% points. Its count includes its share of the bonds, so a formally empty shell has one too.", "Energies are from the Fermi level, and states are counted down to −12 eV, or −17 for La 5d, Ga 4s and Ga 4p. A shell may have gaps between its marks, so its centre is a mean and needn't be a level. Weight in a distant band can pull a mark far out, and the centre too.", "Densities of states are of both spins, and are converged to about 5%, except beside narrow peaks and in dips. Those at the Fermi level are averaged over about 0.1 eV, so beside a steep edge they take in its tail.", "The rest of the states lies in shells that aren't named, such as most elements' outer s, or in no orbital, as between the atoms. Most metals' empty p shells aren't projected on, so their neighbours' counts and shares take in part of that weight.", "The d shell of La is wide enough to take in part of the neighbours' states, so its weight in the filled states and at the Fermi level can be too high.", "The f shell of La is empty in the free atom, so its count is mixed in from other states, and its weight in the filled states and at the Fermi level depends much on the projection.", "These states are calculated without spin–orbit coupling, which would split Ir 5d."], "values": {"filled_shells": {"La 5d": {"electrons_per_atom": 2.1, "centre_eV": -2.31, "lower_mark_eV": -5.7, "upper_mark_eV": -0.3}, "La 4f": {"electrons_per_atom": 0.2, "centre_eV": -1.75, "lower_mark_eV": -3.7, "upper_mark_eV": -0.2}, "Ir 5d": {"electrons_per_atom": 8.0, "centre_eV": -2.58, "lower_mark_eV": -3.8, "upper_mark_eV": -1.4}, "Ga 4s": {"electrons_per_atom": 1.2, "centre_eV": -6.47, "lower_mark_eV": -7.6, "upper_mark_eV": -2.6}, "Ga 4p": {"electrons_per_atom": 2.1, "centre_eV": -2.17, "lower_mark_eV": -4.5, "upper_mark_eV": -0.3}}, "states_at_the_fermi_level_per_eV_per_atom": 0.51, "mean_states_per_eV_per_atom_in_ranges_from_the_fermi_level": {"−1.5 to 0 eV": 0.64, "−0.3 to 0 eV": 0.68, "0 to 0.3 eV": 0.45, "0 to 1.5 eV": 0.86}, "shares_at_the_fermi_level_percent": {"La 5d": 44, "Ga 4p": 25, "Ir 5d": 14, "La 4f": 6, "Ga 4s": 1, "the rest": 9}, "states_at_the_fermi_level_per_eV_per_atom_of_its_element": {"La 5d": 0.52, "La 4f": 0.075, "Ir 5d": 0.25, "Ga 4s": 0.024, "Ga 4p": 0.45}}, "structure": {"cell": {"a": 5.822, "b": 8.202, "c": 13.813}, "sites": [["La", "4d", 0.1266, 0.2418, 0.25], ["La", "8e", 0.3483, 0.6012, 0.0966], ["Ir", "8e", 0.1434, 0.5298, 0.5904], ["Ga", "4c", 0.1202, 0.25, 0], ["Ga", "4d", 0.3609, 0.896, 0.25]], "relaxed_in": "r²SCAN", "starting_structure": "a calculated one from the Alexandria database"}, "ground_state": {"method": "r²SCAN", "program": "our DFT code", "energy_above_hull_meV_per_atom": 0, "magnetic_order": "none"}, "notes_on_the_results": {"notes": ["Within 1.5 eV of the Fermi level the density of states, per eV and atom and averaged over about 0.1 eV, is highest (1.12) at +1.20 eV. Within 1.5 eV of the Fermi level it is lowest (0.44) at −1.10 eV."]}, "run_times": {"this_property": ["Our DFT code, r²SCAN single point with density of states (28 atoms, 90 k-points, 440-point k-mesh for the density of states): 4.4 min on 16 vCPUs (Intel Xeon)."]}}